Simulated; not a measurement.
{"formula": "PdAs", "space_group": "P6_3/mmc", "property": "orbital make-up of the electronic states", "method": {"name": "r²SCAN, with Löwdin's projections of the states", "program": "our DFT code", "known_error": "In our tests on 61 crystals, our DFT code and VASP agreed within 0.05 eV on a centre and 1 point on a share nine times in ten, but another choice of orbitals often changes a share by 10 to 60% of itself, and typically moves a centre by 0.1 eV, or by 0.3 for an early metal's d and 0.7 for a metal's p."}, "notes": ["Our DFT code projects the states on free atoms' orbitals, made orthogonal by Löwdin's method, and our own script averages over energy, so counts and shares are approximate.", "A shell's centre is the mean energy of the middle 80% of its filled states, over all its element's atoms, and its marks are the means around their 10% and 90% points. Its count includes its share of the bonds, so a formally empty shell has one too.", "Energies are from the Fermi level, and states are counted down to −12 eV, or −17 for As 4s and As 4p. A shell may have gaps between its marks, so its centre is a mean and needn't be a level. Weight in a distant band can pull a mark far out, and the centre too.", "Densities of states are of both spins, and are converged to about 5%, except beside narrow peaks and in dips. Those at the Fermi level are averaged over about 0.1 eV, so beside a steep edge they take in its tail.", "The rest of the states lies in shells that aren't named, such as most elements' outer s, or in no orbital, as between the atoms. Most metals' empty p shells aren't projected on, so their neighbours' counts and shares take in part of that weight."], "caution": "The crystal's structure or ground state is in some doubt; see the notes after the results.", "structure": {"cell": {"a": 3.779, "c": 5.637}, "sites": [["Pd", "2a", 0, 0, 0], ["As", "2c", "1/3", "2/3", 0.25]], "relaxed_in": "r²SCAN", "starting_structure": "a calculated one from the Alexandria database"}, "values": {"filled_shells": {"Pd 4d": {"electrons_per_atom": 9.1, "centre_eV": -3.7, "lower_mark_eV": -5.6, "upper_mark_eV": -1.8}, "As 4s": {"electrons_per_atom": 1.7, "centre_eV": -11.36, "lower_mark_eV": -12.6, "upper_mark_eV": -4.6}, "As 4p": {"electrons_per_atom": 3.4, "centre_eV": -3.89, "lower_mark_eV": -6.1, "upper_mark_eV": -0.7}}, "states_at_the_fermi_level_per_eV_per_atom": 0.43, "mean_states_per_eV_per_atom_in_ranges_from_the_fermi_level": {"−1.5 to 0 eV": 0.54, "−0.3 to 0 eV": 0.42, "0 to 0.3 eV": 0.47, "0 to 1.5 eV": 0.44}, "shares_at_the_fermi_level_percent": {"As 4p": 54, "Pd 4d": 32, "As 4s": 9, "the rest": 5}, "states_at_the_fermi_level_per_eV_per_atom_of_its_element": {"Pd 4d": 0.27, "As 4s": 0.081, "As 4p": 0.46}}, "ground_state": {"method": "r²SCAN", "program": "our DFT code", "energy_above_hull_meV_per_atom": 67, "magnetic_order": "none"}, "notes_on_the_results": {"notes": ["Within 1.5 eV of the Fermi level the density of states, per eV and atom and averaged over about 0.1 eV, is highest (0.69) at −1.00 eV. Within 1.5 eV of the Fermi level it is lowest (0.29) at +1.00 eV.", "The remaining notes are on the crystal's structure and ground state.", "Another structure of this formula, one built by analogy with a form of NiAs, in space group Cmc2_1, lies 15 meV per atom below the crystal."]}, "run_times": {"this_property": ["Our DFT code, r²SCAN single point with density of states (4 atoms, 847 k-points, 4,800-point k-mesh for the density of states): 29 s on 4 vCPUs (Intel Xeon)."]}}